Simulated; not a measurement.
{"formula": "Rb3Bi2NpS6", "space_group": "C2/m", "property": "magnetic ground state among collinear orders", "method": {"name": "r²SCAN+rVV10", "program": "dft", "known_error": "On compounds of Ce, Yb and the actinides in our tests, it told rightly whether a magnet has a net moment or is an antiferromagnet in 29 of 41, and gave moments to 30 of 43 that have no magnetic order."}, "notes": ["The moments are spins alone, and a site's is that within a sphere whose radius is about 0.4 of its atom's shortest bond.", "The values with spin–orbit coupling rest on a further run, with no atom moved and the spins started along c. All the others leave it out. A small change in an actinide's spin doesn't show that the coupling matters little.", "A partly filled 5f shell has several states in r²SCAN, and a calculation can end in one that is up to 0.1 eV per atom above the lowest, with another gap and another ranking of the magnetic orders.", "The moments on neptunium are the spins alone, without the orbital moment, which opposes the spin and is usually as large or larger. The real moments on neptunium, and their order, may be quite different, or they may vanish.", "r²SCAN puts the filled 5f levels of neptunium too high and the empty ones too low, so the real gap may be much wider than r²SCAN's.", "The ground state's two gaps alone don't show whether spin–orbit coupling has inverted the bands.", "With spin–orbit coupling a gap in r²SCAN+rVV10 is usually too narrow, unless the bands are inverted, so it needn't be nearer the real one than the gap without."], "caution": "Some of these results are doubtful; see the notes after them.", "structure": {"cell": {"a": 7.19, "b": 12.453, "c": 8.001, "beta": 107.42}, "sites": [["Rb", "2a", 0, 0, 0], ["Rb", "4g", 0, 0.3323, 0], ["Bi", "4h", 0, 0.1665, 0.5], ["Np", "2d", 0, 0.5, 0.5], ["S", "4i", 0.2354, 0, 0.7017], ["S", "8j", 0.2331, 0.3341, 0.7014]], "relaxed_in": "r²SCAN+rVV10", "starting_structure": "a calculated one from the Alexandria database"}, "values": {"magnetic_order": "antiferromagnetic", "kind_of_order_is_decided_in_this_method": false, "net_moment_μB_per_formula_unit": 0.0, "site_moments_μB": {"Np": [3.67, -3.67]}, "with_spin_orbit": {"sizes_of_spin_moments_μB": {"Np": 3.51}}, "without_it_on_the_same_k_points": {"sizes_of_spin_moments_μB": {"Np": 3.67}}, "list_of_orders_from_another_structure_or_filling": [{"order": "the ground state's order (spins opposed in 2/3 of the Np–Np pairs at 7.19 Å and all at 8.00 Å)", "energy_meV_per_magnetic_atom": -220}, {"order": "spins opposed in 2/3 of the Np–Np pairs at 7.19 Å and none at 8.00 Å", "energy_meV_per_magnetic_atom": -220}, {"order": "spins opposed in none of the Np–Np pairs at 7.19 Å and all at 8.00 Å", "energy_meV_per_magnetic_atom": 0.0}, {"order": "parallel spins", "energy_meV_per_magnetic_atom": 0}]}, "ground_state": {"method": "r²SCAN+rVV10", "program": "dft", "energy_above_hull_meV_per_atom": 0}, "notes_on_the_results": {"notes": ["By their coarse meshes of k-points, the list's energies can be several meV off.", "The runs in the list of orders had another structure, spin state or filling of the orbitals than the ground state, so their energies don't measure the coupling of its spins.", "Spins are opposed in 2/3 of the Np–Np pairs at 7.19 Å and in all at 8.00 Å. The spins form alternating (1 1 −1) layers, 5.5 Å apart. With its spins parallel, the net moment is 4.00 μB per formula unit, which counts the spin outside the spheres too.", "This is the lowest state found from six collinear starts. The list's distances and energies, per Np, are from rougher runs with fewer k-points, on the structure relaxed from parallel spins. With the full k-points, and relaxed only where that promised a gain, this state lies 220 meV per Np below parallel spins. Relaxing this order promised next to no gain, so its structure is the one to which the parallel start relaxed. The list leaves out further states, from −0.9 up.", "Its orders lie further apart than couplings of spins could put them, mostly by their fillings of the 5f orbitals, so the order is in doubt."]}}